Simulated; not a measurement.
{"formula": "LiY(BH4)4", "space_group": "P-42m", "property": "lattice thermal conductivity", "of": {"temperature_K": 300}, "method": {"name": "harmonic phonons by finite displacements in r²SCAN+rVV10", "program": "Our DFT code for the forces and phonopy 4.13 for the interpolation, with our own scripts for the force constants and sums", "known_error": "In our tests of r²SCAN, 11 of 136 crystals with a measured structure had an imaginary mode, and in 7 crystals whose lowest mode was at 20i to 73i cm⁻¹, VASP's lay within 9 cm⁻¹ of it."}, "notes": ["The remaining notes are on the crystal's structure and ground state.", "The gap in r²SCAN+rVV10 is typically 20 to 30% too narrow, by our tests."], "caution": "Some of these results are doubtful; see the notes after them.", "values": {"conductivity_W_per_m_K": null}, "structure": {"cell": {"a": 6.128, "c": 5.538}, "sites": [["Li", "1a", 0, 0, 0], ["Y", "1d", 0.5, 0.5, 0], ["B", "4n", 0.2517, 0.2517, 0.2197], ["H", "4n", 0.131, 0.131, 0.3258], ["H", "4n", 0.2344, 0.2344, 0.9974], ["H", "8o", 0.2131, 0.4442, 0.2664]], "relaxed_in": "r²SCAN+rVV10", "starting_structure": "a calculated one from the Materials Project"}, "ground_state": {"method": "r²SCAN+rVV10", "program": "our DFT code", "energy_above_hull_meV_per_atom": 15, "magnetic_order": "none"}, "notes_on_the_results": {"notes": ["No conductivity was calculated, since the Boltzmann equation needs every phonon to be real.", "There are imaginary modes at 2 of the 7 wavevectors that were calculated. The lowest calculated mode is 125i cm⁻¹ at A. It has 100% of its kinetic energy on H. H moves furthest. So the crystal would distort at 0 K, unless zero-point motion prevents it. Heat can make such a structure stable, which harmonic phonons can't show.", "The remaining notes are on the crystal's structure and ground state.", "The crystal's relaxation began in space group P-42c with 44 atoms in the primitive cell, and ended within 0.03 Å of the higher symmetry of space group P-42m."]}, "run_times": {"this_property": ["Our DFT code, r²SCAN+rVV10 single point (22 atoms, 4×4×4 k-mesh): 13 s on 4 vCPUs (AMD EPYC).", "Our DFT code, r²SCAN+rVV10 single point, 124 runs: from 3 s (22 atoms, 4×4×4 k-mesh) to 19 s (88 atoms, 16 k-points) on 16 vCPUs (AMD EPYC), summing to 21 min.", "Our DFT code, r²SCAN DFPT permittivity and Born charges with their ground state (22 atoms, 48 k-points, further k-points of its own for the field's response): 8 s on 16 vCPUs (AMD EPYC).", "phonopy, phonon spectrum and thermal properties from given force constants (22 atoms): 7 s on 4 vCPUs (Intel Xeon).", "phonopy, phonon density of states from given force constants (22 atoms): 3 s on 4 vCPUs (AMD EPYC).", "Together these used 5.8 vCPU-hours."]}}